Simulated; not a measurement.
{"material": "amorphous B₄₉N₂₇Si₁₈C₆ at 2.467 g/cm³", "nominal_atomic_percent": {"B": 49.0, "C": 6.0, "N": 27.0, "Si": 18.0}, "how_its_cells_were_made": "Learned potentials (NEPs) cooled 6 melts of about 100 atoms (starting temperature 3500 to 4000 K) at 7.6 to 30 K/ps, at the stated density. Of several coolings of each, the amorphous one of lowest energy was annealed by the learned potential PET-MAD. The amorphous ones were 5 from NEP89. VASP, in r²SCAN+rVV10 without spin, then relaxed each glass's atoms at 0 K. Springs hindered gas molecules from forming while it was hot. The density is an input. So fast a quench leaves far more dangling bonds than a real film has, and the composition may really crystallise or unmix.", "remarks": ["Some of these results are doubtful; see the notes after them."], "cell": "Number 3 of 5. One cell's values scatter about the glass's.", "atoms_in_the_cell": {"B": 49, "C": 6, "N": 27, "Si": 18}, "structure": {"method": "A learned potential's quench, last relaxed in r²SCAN+rVV10 by our DFT code.", "cubic_cell_side_angstrom": 10.0, "positions_angstrom": {"B": [[4.54, 4.26, 0.28], [6.46, 6.95, 0.91], [0.96, 9.78, 5.05], [6.16, 9.09, 3.98], [1.55, 2.49, 4.04], [0.68, 4.39, 2.45], [9.04, 9.87, 8.15], [0.81, 2.62, 1.16], [5.11, 6.97, 7.55], [5.23, 2.85, 8.5], [2.13, 6.46, 0.92], [0.82, 8.07, 5.63], [3.22, 4.85, 1.04], [6.7, 2.91, 0.25], [3.35, 4.19, 2.65], [2.09, 3.59, 1.53], [5.08, 0.66, 5.15], [1.32, 1.7, 6.62], [1.33, 4.96, 8.63], [2.11, 1.22, 5.06], [3.6, 6.27, 1.94], [8.93, 1.73, 9.89], [8.33, 3.04, 1.9], [5.83, 3.48, 2.32], [0.04, 2.1, 3.5], [6.1, 8.29, 8.24], [6.31, 2.39, 6.37], [4.69, 7.41, 2.45], [7.1, 9.96, 6.44], [4.4, 9.31, 7.82], [5.71, 7.22, 9.46], [2.08, 7.58, 9.44], [1.43, 8.46, 0.76], [3.4, 7.22, 5.3], [0.58, 5.93, 1.75], [8.98, 6.41, 8.41], [3.2, 7.92, 8.15], [9.68, 0.38, 3.86], [1.84, 6.88, 4.91], [2.69, 9.8, 0.51], [1.31, 0.73, 3.62], [7.13, 1.32, 8.42], [1.54, 4.92, 0.4], [9.53, 5.33, 6.82], [5.5, 8.52, 6.72], [4.82, 7.17, 0.86], [3.93, 7.97, 6.67], [0.3, 8.27, 9.47], [7.31, 7.78, 9.34]], "C": [[3.67, 1.17, 5.22], [8.28, 6.32, 6.9], [8.79, 1.78, 4.55], [6.02, 9.44, 5.49], [8.82, 7.48, 9.57], [1.97, 3.84, 3.25]], "N": [[0.02, 4.48, 5.76], [6.33, 5.56, 4.68], [5.77, 3.8, 0.93], [7.15, 3.04, 2.79], [5.89, 1.96, 4.92], [8.46, 9.39, 6.77], [0.03, 5.44, 8.16], [5.25, 5.57, 6.98], [2.25, 4.78, 7.46], [4.9, 2.62, 7.13], [9.9, 1.95, 6.92], [9.76, 3.04, 2.29], [6.94, 0.01, 3.12], [7.37, 6.52, 1.91], [8.08, 2.71, 0.55], [6.92, 1.22, 7.04], [0.35, 1.79, 0.09], [0.43, 9.53, 8.5], [7.37, 3.56, 6.41], [4.59, 3.49, 3.08], [3.68, 4.25, 5.48], [2.24, 1.5, 7.74], [8.31, 0.75, 9.0], [4.47, 3.92, 8.93], [6.24, 2.15, 9.16], [8.13, 7.75, 4.26], [5.51, 7.86, 3.51]], "Si": [[9.01, 7.15, 1.43], [7.17, 1.64, 3.77], [1.31, 8.21, 7.55], [6.93, 5.23, 6.31], [8.9, 7.74, 5.83], [9.0, 3.09, 5.91], [9.43, 0.64, 5.89], [2.24, 9.53, 2.36], [3.83, 1.12, 7.12], [1.54, 0.83, 9.22], [4.29, 2.81, 4.61], [1.8, 4.97, 5.67], [4.67, 5.74, 5.19], [2.11, 7.21, 2.93], [6.89, 6.76, 3.6], [3.92, 4.29, 7.33], [4.1, 8.68, 9.75], [8.51, 9.02, 3.01]]}}, "density": {"method": "It's an input.", "g_per_cm3": 2.47}, "pressure": {"method": "The static pressure at that density, in r²SCAN+rVV10 by our DFT code.", "known_error": "It was within 1.5 GPa of VASP's in 19 films. It depends on the quench, and isn't a prediction of a deposited film's stress.", "gpa": 0.8}, "thermal_conductivity": {"method": "Calculated by the harmonic theory of Allen and Feldman, in r²SCAN+rVV10 without spin, by our plane-wave PAW DFT code. That relaxed the cell's atoms again at its volume, to 0.003 eV/Å, and found its force constants by perturbation theory, at 500 eV and the k-point (¼, ¼, ¼). They were interpolated to 4×4×4 wavevectors, with the long-ranged forces of the Born charges. A mode's diffusivity sums its couplings to the others by the heat flux, and we gave that sum's delta function a Gaussian's standard deviation of 2 meV, which is four spacings of the lower half of the modes. The modes have Bose–Einstein statistics, and the structure is frozen at every temperature. Anharmonicity, the long free paths of sound waves, any electrons' heat and a film's interfaces are left out.", "known_error": "It failed its check, and can read far too low. For 17 films of silicon nitride, silicon and carbon at room temperature, it gave a median 0.7 of the measured value, and 0.4 to 1.0 for eight in ten. It told them apart no better than one constant does. Hydrogenated silicon came out at a third of the measured value, and a bulk diamond-like carbon at under a tenth. Three carbon films read 0.8 to 1.5 at room temperature, and 0.4 to 0.9 at 100 K.", "cautions": ["Some of these results are doubtful; see the notes after them."], "at_300_k_w_per_m_k": 1.13, "along_x_y_and_z_at_300_k_w_per_m_k": [1.34, 0.912, 1.14], "by_temperature_w_per_m_k": {"100 K": 0.39, "150 K": 0.637, "200 K": 0.842, "250 K": 1.0, "300 K": 1.13, "400 K": 1.3, "500 K": 1.41, "600 K": 1.47}, "notes_on_the_results": {"cautions": ["In this cell, halving or doubling the Gaussian changes the value at 100 K by 17%."]}}, "dielectric_response": {"method": "Perturbation theory in r²SCAN+rVV10 by our DFT code, on a shifted 2×2×2 mesh, with the ions' part from the harmonic modes at Γ. One soft mode can dominate that part in a cell.", "known_error": "These weren't checked against measurements, and defect levels in a quenched cell's gap can inflate them. In 16 cells the electronic constant was a median 7% above that of a method in VASP, and the static one 11%.", "electronic_dielectric_constant": 9.07, "static_dielectric_constant": 13.8, "mean_born_charges_e": {"B": 0.74, "C": -2.48, "N": -2.61, "Si": 2.71}}, "notes_on_the_results": {"remarks": ["1 of the 6 melts ended with crystallites or stacked layers, and is left out."]}, "run_times": ["r²SCAN+rVV10 relaxation, perturbation theory with a field and Allen–Feldman sums in our DFT code (100 atoms): 506 s on 16 vCPUs (AMD EPYC)."]}